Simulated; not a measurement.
{"film": "amorphous In–Ga–Zn oxide (In:Ga:Zn = 1:1:2)", "defect": "an added water molecule", "series": "Water molecules in amorphous In–Ga–Zn oxide (In:Ga:Zn = 1:1:2), from site to site", "method": "Plane-wave PAW DFT in our DFT code, at the one k-point (¼, ¼, ¼) and at the film's own fixed lattice. r²SCAN found the structures, with the middle of a smooth cutoff at 330 eV in the searches and then at 540 eV. HSE06, DD-PBE0 and HISS are single points at those structures, at 510 eV. DD-PBE0 has 1/ε∞ = 0.28 of exact exchange, by the film's calculated ε∞, and HISS is a double range-separated hybrid. An even number of electrons was relaxed without spin, and then tested for a lower magnetic state in r²SCAN, but not in the hybrids. \"HSE06, relaxed\" is no single point, but has each structure converged again in HSE06. At each charge DFT relaxed starting structures about the site. Where a first round of those gave a form of the wanted sort, with an even number of electrons, a learned potential proposed more. The lowest form of that sort was taken, which needn't be the lowest in the cell. Where hops were searched, it then settled, step by step, into any lower minimum that it reaches with its charge kept, either over less than 0.2 eV or, if that minimum is no hop away, by a way no higher than its lowest hop. The film wasn't annealed about it. Only the neutral molecule was searched, whole or split into two hydroxyls. For those, each H in turn was also tried on every O within 6 Å of the chosen one, so they needn't be neighbours. The first starts lay within about 3.5 Å of the chosen O, and were followed wherever they relaxed to. No dispersion correction was added, which would lower a molecule's energy in the film. Its turning and rattling are treated as harmonic vibrations, which is crude in a wide void. A formation energy counts from the free molecule at rest. The edges are from a 2×2×2 mesh through Γ. Electrons that spread over more than a quarter of the atoms are the band's, and give no value. Atoms' charges and spins, lengths and harmonic wavenumbers are r²SCAN's, the last with all but the defect's own atoms held. A free energy adds the ideal gases, those atoms' modes and an O₂'s spin states, less the chosen O's three modes for each O of the film that those atoms include or replace, and no other change in the film's vibrations or edges. To see whether the glass itself had relaxed, each of r²SCAN's forms was undone and relaxed, which can miss a gain. A form one hop away wasn't, and may include one. It's the end of a hop that was recorded, and others may end lower. In, Ga and Zn count as bonded to O, F or N within 2.65, 2.35 and 2.5 Å, and to Cl within 0.35 more. Two anions are bonded within 2.1 Å, or 2.3 with Cl. A metal's count of O leaves out an added O₂. Its bond to O is broken or made if it passes that length by 0.15 Å on both sides. Coordinates are in Å from the middle of the defect's anions, or from the O that has most of a lone hole, as are a form's distances to the chosen site and to other forms. The film's change leaves out any atom that is added or taken out, with its bonds.", "film's_making": "The film is modelled by 8 cubic, periodic and stoichiometric cells of 162 atoms, with no surface and no hydrogen of their own. A learned potential cooled each from a melt, at 30 K/ps from 1,900 to 700 K, at no pressure. Most compositions were cooled more slowly, but those like this one then tend to crystallise. r²SCAN relaxed the cells to zero pressure, though a cube keeps a shear stress of about 1 GPa, and aged them: it put a vacancy (neutral, and +2) or a proton at each O, or a hydride beside each metal atom, relaxed, undid that and relaxed again, and kept any form that was over 0.04 eV lower with no O–O or metal–metal bond. A wider search can still find lower ones. A sputtered or ALD film isn't made so, and its structure may differ.", "known_errors": "At 30 sites of ten such defects in three compositions, r²SCAN's search was repeated with up to twice the starts and other random shakes. Of their 55 forms, 51 kept their energy within 0.05 eV. The other four differed by 0.3 to 0.5 eV (20 to 35% of r²SCAN's mean gap), two each way, so a search can miss a lower form. In cells four times as large, relaxed again in r²SCAN at the lower cutoff and with no new search, 55 formation energies moved by 0.13 eV, and 39 levels by 0.12 (root mean squares; both about 9% of that gap). Those of charged added O, of two holes and of two trapped electrons moved by up to 0.5. At the same structures, 16 r²SCAN levels differed in VASP by 0.04 eV, and 47 formation energies by 0.08 (root mean squares; 3 and 6% of that gap).", "lab_check": "No energy or level of this defect in an amorphous film was compared with a measurement, so those and their trends with composition are unchecked. In crystals, the enthalpies of making Zn(OH)₂, GaOOH and In(OH)₃ from their metals' oxides and water vapour were compared with measured ones, at 298 K and with r²SCAN's harmonic modes. HSE06's were 20% off (0.14 eV for each H₂O; a root mean square), within our bar of 0.2 eV, DD-PBE0's 19%, HISS's 18% and r²SCAN's 6%. HSE06's changes between metals were off by 97% of the measured changes (0.2 eV), which misses our bar of 50%, mostly as it binds GaOOH's water too weakly. The other hybrids' were about as far off, and r²SCAN's by 25%.", "cell": {"atoms": "In18 Ga18 Zn36 O90", "side_Å": 12.83, "film's_density_g/cm³": 5.67}, "site": "cell 5, site 123, an O that was chosen beside its cell's widest void", "cell's_gap_eV": {"r²SCAN": 1.43, "HSE06": 2.56, "DD-PBE0": 3.55, "HISS": 3.47, "HSE06, relaxed": 2.6}, "charges": [{"charge": "0", "starting_structures": "167", "it_is": "two hydroxyls", "its_anions": [{"atom": "O", "its_metals_(and_how_many_O_each_has)": "Ga at 1.91 Å (4 O), In at 2.13 Å (5 O)", "Bader_charge_e": -1.29}, {"atom": "O", "its_metals_(and_how_many_O_each_has)": "Zn at 1.98 Å (4 O), In at 2.21 Å (6 O)", "Bader_charge_e": -1.29}], "hydrogen": [{"nearest_O_Å": 0.988, "next_O_Å": 1.67, "between_those_O_Å": 2.58, "nearest_O's_metals": "Zn at 1.98 Å (4 O), In at 2.21 Å (6 O)", "other_H_Å": 2.242, "Bader_charge_e": 0.62}, {"nearest_O_Å": 0.993, "next_O_Å": 1.73, "between_those_O_Å": 2.69, "nearest_O's_metals": "Ga at 1.91 Å (4 O), In at 2.13 Å (5 O)", "other_H_Å": 2.242, "Bader_charge_e": 0.63}], "from_the_chosen_site_Å": 3.86, "film's_change": {"furthest_move": "Zn by 1.68 Å", "move_over_0.5_Å": "3 Zn and 1 O", "bonds_broken": "4 Zn–O", "bonds_made": "3 Zn–O"}, "atoms_within_3.5_Å_xyz": "H -0.03 0.41 -0.10; O 0.37 1.28 0.17; O -0.37 -1.28 -0.17; H -0.74 -1.48 -1.06; Zn 1.56 -1.72 -0.08; Ga 1.23 0.91 1.83; O 1.99 -0.72 1.53; O -2.03 -0.38 2.26; In -2.00 -2.08 1.10; In 0.23 2.77 -1.36; O 0.10 1.59 -3.10", "its_own_atoms'_wavenumbers_cm⁻¹": [3263, 3170, 1242, 1118, 903, 799, 532, 446, 370, 334, 244, 191], "formation_energy_eV": {"r²SCAN": -1.37, "HSE06": -1.07, "DD-PBE0": -1.09, "HISS": -1.2, "HSE06, relaxed": -1.07}, "to_add_for_a_free_energy_eV": {"against": "0.01 bar of H₂O", "100 °C": 0.85}, "lowest_form_of_the_other_sort": {"it_is": "a whole molecule", "its_anions": [{"atom": "O", "its_metals_(and_how_many_O_each_has)": "In at 2.25 Å (6 O)", "Bader_charge_e": -1.29}], "hydrogen": [{"nearest_O_Å": 0.995, "next_O_Å": 1.72, "between_those_O_Å": 2.69, "nearest_O's_metals": "In at 2.25 Å (6 O)", "other_H_Å": 1.63, "Bader_charge_e": 0.64}, {"nearest_O_Å": 1.007, "next_O_Å": 1.57, "between_those_O_Å": 2.51, "nearest_O's_metals": "In at 2.25 Å (6 O)", "other_H_Å": 1.63, "Bader_charge_e": 0.64}], "from_the_chosen_site_Å": 3.07, "film's_change": {"furthest_move": "Zn by 1.07 Å", "move_over_0.5_Å": "2 Zn and 1 O", "bonds_broken": "2 Zn–O", "bonds_made": "2 Zn–O"}, "its_own_atoms'_wavenumbers_cm⁻¹": [3129, 2916, 1598, 1002, 872, 796, 327, 280, 173], "formation_energy_eV": {"r²SCAN": -1.12, "HSE06": -0.8, "DD-PBE0": -0.82, "HISS": -0.9, "HSE06, relaxed": -0.8}, "to_add_for_a_free_energy_eV": {"against": "0.01 bar of H₂O", "100 °C": 0.83}}}], "two_hydroxyls_over_the_whole_molecule_eV": {"r²SCAN": -0.25, "HSE06": -0.27, "DD-PBE0": -0.27, "HISS": -0.3, "HSE06, relaxed": -0.27}, "notes": ["At charge 0, the film doesn't go back once the defect is undone, but in r²SCAN stays 0.05 eV over where it began."], "note_on_the_runs": "A run of rough relaxations has up to four, with the time of all and the steps of the longest.", "run_times": ["rough r²SCAN relaxations of a search, in our DFT code, 45 runs (162 to 165 atoms): 218 to 3,616 s each on 4 vCPUs (AMD EPYC, Intel Xeon).", "relaxations with a learned potential, and not DFT (165 atoms): 4 s on one shared H100.", "r²SCAN relaxation and single point, in our DFT code, 5 runs (162 to 165 atoms): 205 to 679 s each on 8 vCPUs (AMD EPYC, Intel Xeon).", "single points in HSE06, DD-PBE0, HISS, with the search for lower states, in our DFT code, 2 runs (165 atoms): 43 to 46 s each on one H100.", "HSE06 relaxation and single point, in our DFT code, 2 runs (165 atoms): 23 to 39 s each on one H100.", "r²SCAN force constants by finite differences, in our DFT code, 3 runs (162 to 165 atoms): 266 to 1,374 s each on 8 vCPUs (Intel Xeon).", "the molecule H₂O in each method, with its modes, in our DFT code (3 atoms): 178 s on 8 vCPUs (AMD EPYC).", "rough r²SCAN relaxations of a search, in our DFT code (162 atoms): 54 s on 8 vCPUs (AMD EPYC).", "single points in HSE06, DD-PBE0, HISS, with the search for lower states, in our DFT code (162 atoms): 36 s on one H200.", "HSE06 relaxation and single point, in our DFT code (162 atoms): 22 s on one H200.", "single points in r²SCAN, HSE06, DD-PBE0, HISS, with the search for lower states, in our DFT code (162 atoms): 134 s on one H200.", "single points in HSE06, with the search for lower states, in our DFT code (162 atoms): 33 s on one H200."]}